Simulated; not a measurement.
{"formula": "Ta2NbSe4S2", "space_group": "P3m1", "property": "magnetic moments under pressure", "method": {"name": "r²SCAN+rVV10, from cells of slightly less and more volume with the shape and atoms relaxed, at 0 K", "program": "dft", "known_error": "In our tests of r²SCAN on three strongly magnetic metals, the net moment's fall with pressure was within 12% of the measured one in two of them, but three times too small in YFe₂, and in 29 crystals whose d ln m/d ln V was 1 or more, another meta-GGA found no magnetic order in half, and typically differed by a factor of two in the rest."}, "notes": ["Its molecules, chains or layers are only weakly bound to one another, so the modulus, and any slope per GPa, is rough.", "The values leave out spin–orbit coupling.", "The remaining notes are on the crystal's structure and ground state.", "The magnetic orders were compared without spin–orbit coupling, which is strong on Ta, and can change which is lowest.", "r²SCAN+rVV10 can give a metal moments that are too large, or that the real one lacks, and can choose the wrong order."], "caution": "Some of these results are doubtful; see the notes after them.", "values": {"log_moment_slope_with_log_volume": null, "hydrostatic_bulk_modulus_GPa": 34.2}, "structure": {"cell": {"a": 3.417, "c": 19.643}, "sites": [["Ta", "1a", 0, 0, 0], ["Ta", "1b", "1/3", "2/3", 0.3333], ["Nb", "1a", 0, 0, 0.6542], ["Se", "1a", 0, 0, 0.2477], ["Se", "1a", 0, 0, 0.4186], ["Se", "1b", "1/3", "2/3", 0.0856], ["Se", "1b", "1/3", "2/3", 0.9147], ["S", "1b", "1/3", "2/3", 0.576], ["S", "1b", "1/3", "2/3", 0.7322]], "relaxed_in": "r²SCAN+rVV10", "starting_structure": "a calculated one from the Alexandria database"}, "ground_state": {"method": "r²SCAN+rVV10", "program": "dft", "energy_above_hull_meV_per_atom": 37, "magnetic_order": "ferromagnetic", "kind_of_order_is_decided_in_this_method": false}, "notes_on_the_results": {"notes": ["With 2% less and more volume (steps of 0.02 in ln V), and the shape and atoms relaxed, in the same magnetic order, the pressure changes by +0.78 and −0.59 GPa, which is a bulk modulus of 34.2 GPa. Each 1% of volume changes a by 0.13% and c by 0.73%.", "The integral of the spin density's size, which is 0.28 μB per atom, changes by −0.95% when squeezed and by +2.29% when stretched. Those make no single slope, as where the spin state changes. The squeezed side alone gives a d ln m/d ln V of 0.47 and the stretched side 1.14, and neither counts as a result.", "Its elastic constants didn't settle whether the structure is mechanically stable, and these results are for it with its symmetry kept.", "The remaining notes are on the crystal's structure and ground state.", "The magnetic order is undecided, since the lowest states are too close to rank with confidence."]}, "run_times": {"this_property": ["r²SCAN+rVV10 relaxation in a fixed cell, 7 runs (9 atoms, 450 k-points, spin-polarised): from 29 s (1 step) to 1.7 min (5 steps) on 16 vCPUs, summing to 6.9 min."]}}